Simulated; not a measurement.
{"formula": "BaIn6Sn2", "space_group": "P4/mmm", "property": "orbital make-up of the electronic states", "method": {"name": "r²SCAN, with Löwdin's projections of the states", "program": "our DFT code", "known_error": "In our tests on 61 crystals, our DFT code and VASP agreed within 0.05 eV on a centre and 1 point on a share nine times in ten, but another choice of orbitals often changes a share by 10 to 60% of itself, and typically moves a centre by 0.1 eV, or by 0.3 for an early metal's d and 0.7 for a metal's p."}, "notes": ["Our DFT code projects the states on free atoms' orbitals, made orthogonal by Löwdin's method, and our own script averages over energy, so counts and shares are approximate.", "A shell's centre is the mean energy of the middle 80% of its filled states, over all its element's atoms, and its marks are the means around their 10% and 90% points. Its count includes its share of the bonds, so a formally empty shell has one too.", "Energies are from the Fermi level, and states are counted down to −17 eV. A shell may have gaps between its marks, so its centre is a mean and needn't be a level. Weight in a distant band can pull a mark far out, and the centre too.", "Densities of states are of both spins, and are converged to about 5%, except beside narrow peaks and in dips. Those at the Fermi level are averaged over about 0.1 eV, so beside a steep edge they take in its tail.", "The rest of the states lies in shells that aren't named, such as most elements' outer s, or in no orbital, as between the atoms. Most metals' empty p shells aren't projected on, so their neighbours' counts and shares take in part of that weight.", "The empty d shell of Ba is projected on for the shares, and not for the counts.", "The d shell of Ba is wide enough to take in part of the neighbours' states, so its weight at the Fermi level can be too high.", "These states are calculated without spin–orbit coupling, which would split Ba 5p, In 5p and Sn 5p.", "The remaining notes are on the crystal's structure and ground state.", "r²SCAN puts grey tin, the reference for Sn, about 0.1 eV per atom too far below white tin, the metal (against the real difference in Mehl et al., arXiv:2010.07168). So a metal's formation energy can be about 0.1 eV too high for each Sn atom, as our fit to measured intermetallics also finds, with a wide scatter. That changes its energy above the hull only where elemental Sn is a competing phase."], "values": {"filled_shells": {"Ba 5p": {"electrons_per_atom": 6.0, "centre_eV": -14.15, "lower_mark_eV": -14.2, "upper_mark_eV": -13.9}, "In 5s": {"electrons_per_atom": 1.3, "centre_eV": -4.5, "lower_mark_eV": -8.4, "upper_mark_eV": -0.8}, "In 5p": {"electrons_per_atom": 1.7, "centre_eV": -3.5, "lower_mark_eV": -8.0, "upper_mark_eV": -0.6}, "Sn 5s": {"electrons_per_atom": 1.5, "centre_eV": -7.08, "lower_mark_eV": -9.1, "upper_mark_eV": -2.5}, "Sn 5p": {"electrons_per_atom": 3.0, "centre_eV": -2.53, "lower_mark_eV": -6.5, "upper_mark_eV": -0.5}}, "states_at_the_fermi_level_per_eV_per_atom": 0.45, "mean_states_per_eV_per_atom_in_ranges_from_the_fermi_level": {"−1.5 to 0 eV": 0.49, "−0.3 to 0 eV": 0.55, "0 to 0.3 eV": 0.47, "0 to 1.5 eV": 0.47}, "shares_at_the_fermi_level_percent": {"In 5p": 41, "In 5s": 22, "Sn 5p": 20, "Ba 5d": 11, "Sn 5s": 3, "the rest": 3}, "states_at_the_fermi_level_per_eV_per_atom_of_its_element": {"Ba 5d": 0.46, "In 5s": 0.15, "In 5p": 0.28, "Sn 5s": 0.062, "Sn 5p": 0.4}}, "structure": {"cell": {"a": 4.781, "c": 11.642}, "sites": [["Ba", "1a", 0, 0, 0], ["In", "1b", 0, 0, 0.5], ["In", "1d", 0.5, 0.5, 0.5], ["In", "4i", 0, 0.5, 0.296], ["Sn", "2h", 0.5, 0.5, 0.1277]], "relaxed_in": "r²SCAN", "starting_structure": "a calculated one from the Alexandria database"}, "ground_state": {"method": "r²SCAN", "program": "our DFT code", "energy_above_hull_meV_per_atom": 93, "magnetic_order": "none"}, "notes_on_the_results": {"notes": ["Within 1.5 eV of the Fermi level the density of states, per eV and atom and averaged over about 0.1 eV, is highest (0.62) at −0.30 eV. Within 1.5 eV of the Fermi level it is lowest (0.34) at +0.40 eV."]}, "run_times": {"this_property": ["Our DFT code, r²SCAN single point with density of states, 2 runs (9 atoms, 192 k-points, 1,176-point k-mesh for the density of states): 19 to 22 s each on 16 vCPUs (AMD EPYC).", "Of these, the runs added for the analysis of the shells (methods run: r²SCAN) used 5.9 vCPU-minutes.", "Of these, the runs added for the analysis of the Fermi level (methods run: r²SCAN) used 5.1 vCPU-minutes.", "A calculation may also rest on runs that weren't added for it."]}}